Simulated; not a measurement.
{"formula": "CaBiCoO5", "space_group": "P2_1/c", "property": "electric field gradients and quadrupole couplings", "method": {"name": "r²SCAN+U (U = 2.3 eV on Co)", "program": "dft", "known_error": "In our tests on 74 crystals, none a known magnet or with a U, 83 quadrupole couplings lay typically 10% from the measured ones, but small ones can be far off, and in four salts with nearly degenerate d orbitals Fe's Mössbauer splittings were mostly 1.6 to 3 times too large."}, "notes": ["The gradients are for atoms at rest. Vzz is the tensor's principal value of largest size. A coupling is the size of eQVzz/h, for the isotope's tabulated quadrupole moment Q (Stone, IAEA, INDC(NDS)-0833, 2021, and for Bi arXiv:2503.19488). A site's number counts its element's sites in the structure's order. The gradients are calculated with harder PAW data than usual, which can change the gradients at elements other than Bi by about a tenth.", "Spin–orbit coupling is left out, which can move the gradients at and beside Bi. In our tests it moved some heavy elements' by next to nothing, and Bi's in Bi₂Se₃ by over half.", "The gradients are those of the magnetic state, whose order, uneven filling of the orbitals or slight distortion can give a site a gradient or an asymmetry that the structure's symmetry forbids. Where it makes a site's atoms differ, the largest is given. An NQR line leaves out the hyperfine field of that order, which would split it.", "The remaining notes are on the crystal's structure and ground state.", "In our tests on oxides, the gap in r²SCAN with a U missed measured ones by 0.5 eV on average, and was about as often too wide as too narrow.", "r²SCAN+U can choose the wrong magnetic order, or give one to a crystal that really has none."], "caution": "Some of these results are doubtful; see the notes after them.", "structure": {"cell": {"a": 5.816, "b": 10.404, "c": 8.397, "beta": 106.98}, "sites": [["Ca", "4e", 0.0304, 0.0987, 0.1808], ["Bi", "4e", 0.4901, 0.1017, 0.8465], ["Co", "4e", 0.3847, 0.6176, 0.0561], ["O", "4e", 0.2197, 0.7219, 0.5252], ["O", "4e", 0.2412, 0.5249, 0.1897], ["O", "4e", 0.2826, 0.044, 0.0129], ["O", "4e", 0.3434, 0.556, 0.845], ["O", "4e", 0.3393, 0.2173, 0.3257]], "relaxed_in": "r²SCAN+U (U = 2.3 eV on Co)", "starting_structure": "a calculated one from the Materials Project"}, "values": {"sites": {"Ca": {"Vzz_1e21_V_per_m2": 3.91, "asymmetry": 0.99, "isotope": "43Ca", "quadrupole_coupling_size_MHz": 3.86, "highest_NQR_line_MHz": 0.74}, "Bi": {"Vzz_1e21_V_per_m2": 22.9, "asymmetry": 0.87, "Vzz_axis": "at 89° to its shortest bond (to O)", "isotope": "209Bi", "quadrupole_coupling_size_MHz": 234, "highest_NQR_line_MHz": 36.4}, "Co": {"Vzz_1e21_V_per_m2": 16.5, "asymmetry": 0.2, "isotope": "59Co", "quadrupole_coupling_size_MHz": 168, "highest_NQR_line_MHz": 35.9}, "O1": {"Vzz_1e21_V_per_m2": 8.3, "asymmetry": 0.36, "isotope": "17O", "quadrupole_coupling_size_MHz": 5.14, "highest_NQR_line_MHz": 1.5}, "O2": {"Vzz_1e21_V_per_m2": 9.07, "asymmetry": 0.57, "isotope": "17O", "quadrupole_coupling_size_MHz": 5.61, "highest_NQR_line_MHz": 1.6}, "O3": {"Vzz_1e21_V_per_m2": -9.12, "asymmetry": 0.64, "isotope": "17O", "quadrupole_coupling_size_MHz": 5.65, "highest_NQR_line_MHz": 1.58}, "O4": {"Vzz_1e21_V_per_m2": 7.02, "asymmetry": 0.42, "isotope": "17O", "quadrupole_coupling_size_MHz": 4.35, "highest_NQR_line_MHz": 1.26}, "O5": {"Vzz_1e21_V_per_m2": 10.6, "asymmetry": 0.32, "isotope": "17O", "quadrupole_coupling_size_MHz": 6.54, "highest_NQR_line_MHz": 1.92}}}, "ground_state": {"method": "r²SCAN+U", "program": "dft", "energy_above_hull_meV_per_atom": 113, "magnetic_order": "antiferromagnetic", "kind_of_order_is_decided_in_this_method": false}, "notes_on_the_results": {"notes": ["By Löwdin's projections, Bi's p orbital along the axis of Vzz holds 0.56 electrons, and the two across it 0.56 each on average. These counts move charge from anions to cations, so they compare only between sites with like neighbours, and to about 0.03 electron. In our tests an imbalance of under 0.2 electron followed the gradient poorly.", "Where the asymmetry is near 1, Vzz's sign and axis say little.", "The remaining notes are on the crystal's structure and ground state.", "The electrons with a U may settle in several states, and this is the lowest that a search found in this cell."]}, "run_times": {"this_property": ["r²SCAN+U single point with electric field gradients (32 atoms, 90 k-points, spin-polarised, 800 eV cutoff): 5.6 min on 16 vCPUs (AMD EPYC).", "r²SCAN+U single point (32 atoms, 90 k-points, spin-polarised): 2.4 min on 16 vCPUs (AMD EPYC).", "Together these used 2.1 vCPU-hours."]}}